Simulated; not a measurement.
{"formula": "Ti3TeSe6", "space_group": "P-3m1", "property": "magnetic moments under pressure", "method": {"name": "r²SCAN+rVV10, from cells of slightly less and more volume with the shape and atoms relaxed, at 0 K", "program": "dft", "known_error": "In our tests of r²SCAN on three strongly magnetic metals, the net moment's fall with pressure was within 12% of the measured one in two of them, but three times too small in YFe₂, and in 29 crystals whose d ln m/d ln V was 1 or more, another meta-GGA found no magnetic order in half, and typically differed by a factor of two in the rest."}, "notes": ["Its molecules, chains or layers are only weakly bound to one another, so the modulus, and any slope per GPa, is rough.", "The values leave out spin–orbit coupling."], "caution": "Some of these results are doubtful; see the notes after them.", "values": {"log_moment_slope_with_log_volume": null, "hydrostatic_bulk_modulus_GPa": 26.8}, "structure": {"cell": {"a": 3.489, "c": 22.381}, "sites": [["Ti", "1a", 0, 0, 0], ["Ti", "2c", 0, 0, 0.2745], ["Te", "1b", 0, 0, 0.5], ["Se", "2d", "1/3", "2/3", 0.069], ["Se", "2d", "1/3", "2/3", 0.3436], ["Se", "2d", "1/3", "2/3", 0.7946]], "relaxed_in": "r²SCAN+rVV10", "starting_structure": "a calculated one from the Open Quantum Materials Database"}, "ground_state": {"method": "r²SCAN+rVV10", "program": "dft", "energy_above_hull_meV_per_atom": 88, "magnetic_order": "ferromagnetic", "kind_of_order_is_decided_in_this_method": false}, "notes_on_the_results": {"notes": ["With 2% less and more volume (steps of 0.02 in ln V), and the shape and atoms relaxed, in the same magnetic order, the pressure changes by +0.59 and −0.48 GPa, which is a bulk modulus of 26.8 GPa. Each 1% of volume changes a by 0.15% and c by 0.70%.", "The moments are too weak for a slope, at 0.038 μB per atom. From the squeezed cell to the stretched one, the integral of the spin density's size is 0.038, 0.038 and 0.039 μB per atom.", "In this method a strain lowers the structure's energy, so it is mechanically unstable, and these results are for it with its symmetry kept.", "The remaining notes are on the crystal's structure and ground state.", "The magnetic order is undecided, since the lowest states are too close to rank with confidence. DFT often gives a metal weak moments that the real one lacks, so this one's may not be real."]}, "run_times": {"this_property": ["r²SCAN+rVV10 relaxation in a fixed cell, 5 runs (10 atoms, 450 k-points, spin-polarised): from 17 s to 44 s (both of those: 3 steps) on 16 vCPUs, summing to 2.0 min."]}}